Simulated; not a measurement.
{"material": "YH₂ on ZnO(0001)", "family": "contacts to zinc oxide and gallium oxide", "design": {"semiconductor": "ZnO", "face": "(0001)", "contact": "YH2"}, "name": "YH₂ on ZnO(0001)", "semiconductor": "ZnO", "semiconductor_face": "(0001)", "contact": "YH2", "contact_structure": "relaxed from COD 9009050", "contact_space_group": "Fm-3m", "spin": "none, so any magnetic order is left out", "terminating_element": null, "segregated_element": null, "method": "Periodic cells of alternating semiconductor and contact, each with two interfaces and its own orientation of the contact, which takes the strain. The learned potential PET-MAD chose each cell's endings and arrangement. Our DFT code then relaxed all but the semiconductor's middle in r²SCAN (PAW, 480 eV). A barrier joins r²SCAN's Fermi level to the bulk's HSE06 band edges through the electrostatic potential in that middle, with spin–orbit coupling in the valence edge. It is the named face's, and the interface energy is the mean of that face's and the opposite one's. The interface energy is against the bulk semiconductor and the strained contact, whose strain energy is the learned potential's, at the chemical potentials given, which are in the middle of any range that is left free, and against the pure element for any added atoms. That with no reservoir has each cell at the potentials that favour it least, of those that the two crystals allow. A relaxation has settled once its forces are under 0.12 eV/Å and the next step promises under 0.03 eV, or once they are under 0.35 eV/Å and two steps have gained under 0.03 eV.", "check_against_measurements": {"summary": "This method failed its comparison with measurements on such contacts. Against published electron barriers of 28 contacts on ZnO and β-Ga₂O₃, it was 0.57 eV off (root mean square), and 0.28 eV too low on average. The difference between two contacts was 0.75 eV off, which is worse than the 0.25 eV of predicting none, as it makes barriers vary with the metal far more than measured ones do. Compounds and interface energies are unchecked. That comparison came before the search was made to favour stoichiometric faces, and a rerun of most of its cases was still worse than predicting none. The calculated gaps of ZnO and β-Ga₂O₃ are only 2.50 and 4.19 eV, against a measured 3.35 (as quoted in Allen's thesis, University of Canterbury, 2008) and 4.88 (as quoted by Mock et al., Physical Review B 96, 245205, 2017), so hole barriers are probably too low. So these values are this method's, and aren't known to be a real contact's.", "properties": {}}, "notes": ["on this polar face the barrier is rough, as the potential's slope in the semiconductor's middle is followed in a straight line to the face", "every interface is clean and at 0 K; the search lets the outer 3 to 4 Å of each crystal mix, which for a reactive metal can take up most or all of the contact, as that may be only 11 Å thick", "the search is short and can miss the lowest arrangement, and the barriers have no image lowering or band bending", "the k-mesh is shifted to leave out the zone's centre, so states at a band's very edge aren't sampled; a negative barrier means that the Fermi level lies in the band, and its size is rough", "VASP supplied the band edges' small steps from the k-mesh to the true extrema, and the spin–orbit shift", "in choosing the cells, any more or less O than a stoichiometric face has was priced at whichever end of the semiconductor's range of chemical potentials favours it least", "the search could add or remove outer atoms, so the element that meets the contact needn't be the one that usually ends this face"], "caution": "Some of these results are doubtful; see the notes after them.", "electron_barrier_eV": -0.56, "hole_barrier_eV": 3.06, "hse06_band_gap_eV": 2.5, "interface_energy_J_per_m2": -4.86, "interface_energy_with_no_reservoir_J_per_m2": -2.02, "values_are": "means over the cells", "cells_without_a_result": 0, "barrier_standard_error_eV": 0.27, "barrier_standard_error_is": "from the 0.27 eV by which such a contact's cells usually scatter", "chemical_potentials_against_the_elements_eV": {"Zn": -1.64, "O": -1.64, "Y": -1.22, "H": -0.61}, "cells": [{"contact_face": "(111)", "contact_strains_percent": [1.7, 1.7], "area_angstrom2": 36.3, "formula": "H25O38Y15Zn32", "electron_barrier_eV": -0.56, "hole_barrier_eV": 3.06, "interface_energy_J_per_m2": -4.86, "rough_electron_barrier_at_the_opposite_face_eV": -0.06, "depth_of_the_deepest_atom_whose_bonding_differs_from_the_bulks_angstrom": 5.5, "k_mesh": [6, 6, 1], "largest_force_eV_per_angstrom": 0.106, "relaxation_settled": true, "thickest_mixed_layer_angstrom": 2.7, "contact_atoms": 40, "contact_atoms_over_3.6_angstrom_from_the_semiconductors": 11, "structure_from_the_learned_potential": {"lattice_angstrom": [[6.478, 0.0, 0.0], [-3.239, 5.61, 0.0], [1.06, 0.306, 36.38]], "species": ["H", "H", "H", "H", "O", "H", "H", "O", "H", "O", "Y", "Y", "Y", "O", "O", "Zn", "Zn", "Zn", "Zn", "O", "O", "O", "O", "Zn", "Zn", "Zn", "Zn", "O", "O", "O", "O", "Zn", "Zn", "Zn", "Zn", "O", "O", "O", "O", "Zn", "Zn", "Zn", "Zn", "O", "O", "O", "O", "Zn", "Zn", "Zn", "Zn", "O", "O", "O", "O", "Zn", "Zn", "Zn", "Zn", "O", "O", "O", "O", "Zn", "Zn", "Zn", "Zn", "Zn", "Zn", "O", "O", "O", "Zn", "Zn", "O", "O", "O", "O", "Y", "Y", "Y", "O", "H", "H", "O", "H", "H", "Y", "Y", "Y", "H", "H", "H", "H", "H", "H", "H", "H", "Y", "Y", "Y", "H", "H", "H", "H", "H", "H", "Y", "Y", "Y"], "cartesian_positions_angstrom": [[3.752, 4.596, -18.218], [3.641, 1.102, -17.812], [0.728, 2.772, -15.431], [3.889, 0.693, -15.453], [3.466, 4.408, -14.958], [-1.392, 2.613, -14.852], [1.76, 0.878, -14.84], [-0.11, 4.598, -13.506], [3.096, 2.329, -13.438], [5.986, 0.799, -13.374], [1.678, 0.648, -12.714], [-1.13, 2.784, -12.723], [2.091, 4.314, -12.965], [1.015, 2.54, -11.757], [-2.499, 4.477, -11.782], [3.823, 1.704, -10.135], [-1.594, 4.236, -10.054], [-0.059, 2.34, -10.043], [0.909, 4.88, -10.047], [3.303, 1.862, -8.2], [0.078, 1.868, -8.16], [-1.692, 4.674, -8.15], [1.561, 4.682, -8.192], [1.705, 2.815, -7.528], [6.415, 0.003, -7.533], [-1.575, 2.793, -7.46], [3.165, 0.013, -7.473], [-0.016, 0.005, -5.567], [4.871, 2.805, -5.525], [-0.016, 5.612, -5.537], [1.637, 2.81, -5.567], [1.611, 4.675, -4.898], [3.243, 1.873, -4.887], [-1.644, 4.681, -4.891], [0.024, 1.868, -4.897], [1.619, 4.675, -2.929], [3.239, 1.87, -2.929], [-1.619, 4.675, -2.929], [0.0, 1.87, -2.929], [0.0, 0.0, -2.296], [4.858, 2.805, -2.296], [0.0, 5.61, -2.296], [1.619, 2.805, -2.296], [0.0, 0.0, -0.316], [4.858, 2.805, -0.316], [0.0, 5.61, -0.316], [1.619, 2.805, -0.316], [1.619, 4.675, 0.316], [3.239, 1.87, 0.316], [-1.619, 4.675, 0.316], [0.0, 1.87, 0.316], [1.619, 4.675, 2.296], [3.239, 1.87, 2.296], [-1.619, 4.675, 2.296], [0.0, 1.87, 2.296], [0.0, 0.0, 2.929], [4.858, 2.805, 2.929], [0.0, 5.61, 2.929], [1.619, 2.805, 2.929], [-0.019, 0.014, 4.914], [4.872, 2.865, 4.989], [0.029, 5.592, 4.96], [1.588, 2.712, 4.867], [1.662, 4.621, 5.602], [3.262, 1.876, 5.267], [-1.641, 4.752, 5.639], [-0.026, 1.843, 5.627], [-1.302, 3.204, 8.284], [1.608, 3.394, 7.664], [-1.742, 5.018, 7.633], [0.057, 1.96, 7.639], [3.25, 2.57, 8.509], [2.972, 5.668, 8.342], [2.747, 0.677, 8.442], [1.065, 5.105, 8.657], [3.021, 5.079, 10.392], [2.476, 0.893, 10.52], [-0.719, 3.126, 10.269], [3.567, 2.927, 10.773], [0.697, 4.857, 10.837], [0.448, 1.39, 11.233], [1.671, 3.178, 11.935], [4.677, 1.196, 11.936], [-0.725, 3.154, 13.121], [0.565, 0.951, 13.413], [0.457, 5.094, 13.536], [3.636, 3.088, 13.689], [1.434, 3.006, 14.09], [4.914, 1.289, 14.164], [-1.675, 4.883, 14.476], [-0.478, 2.878, 15.207], [2.466, 4.879, 14.992], [2.722, 1.3, 14.985], [-0.237, 4.89, 16.129], [0.856, 0.538, 16.151], [4.813, 1.161, 16.395], [1.559, 3.044, 16.599], [-2.402, 3.667, 16.18], [-0.649, 3.071, 17.399], [2.721, 4.976, 17.413], [2.667, 1.081, 17.372], [0.611, 4.783, 18.254], [0.591, 1.338, 18.259], [3.382, 3.06, 18.25], [-0.494, 3.119, 19.552], [2.664, 4.928, 19.638], [2.619, 1.026, 19.561], [0.417, 4.836, 20.656], [0.635, 1.11, 20.679], [3.928, 2.81, 20.42]]}, "structure_relaxed_in_r2scan": {"lattice_angstrom": [[6.478, 0.0, 0.0], [-3.239, 5.61, 0.0], [0.994, 0.314, 36.489]], "species": ["H", "H", "H", "H", "O", "H", "H", "O", "H", "O", "Y", "Y", "Y", "O", "O", "Zn", "Zn", "Zn", "Zn", "O", "O", "O", "O", "Zn", "Zn", "Zn", "Zn", "O", "O", "O", "O", "Zn", "Zn", "Zn", "Zn", "O", "O", "O", "O", "Zn", "Zn", "Zn", "Zn", "O", "O", "O", "O", "Zn", "Zn", "Zn", "Zn", "O", "O", "O", "O", "Zn", "Zn", "Zn", "Zn", "O", "O", "O", "O", "Zn", "Zn", "Zn", "Zn", "Zn", "Zn", "O", "O", "O", "Zn", "Zn", "O", "O", "O", "O", "Y", "Y", "Y", "O", "H", "H", "O", "H", "H", "Y", "Y", "Y", "H", "H", "H", "H", "H", "H", "H", "H", "Y", "Y", "Y", "H", "H", "H", "H", "H", "H", "Y", "Y", "Y"], "cartesian_positions_angstrom": [[3.762, 4.482, -18.275], [3.625, 1.083, -17.84], [0.741, 2.691, -15.573], [3.9, 0.582, -15.497], [3.474, 4.306, -15.069], [-1.363, 2.51, -14.906], [1.755, 0.813, -14.89], [-0.136, 4.502, -13.583], [3.096, 2.213, -13.499], [5.962, 0.684, -13.456], [1.65, 0.546, -12.761], [-1.138, 2.685, -12.776], [2.074, 4.216, -13.009], [0.983, 2.444, -11.892], [-2.508, 4.344, -11.863], [3.962, 1.696, -10.044], [-1.556, 4.274, -10.091], [-0.009, 2.344, -10.076], [0.87, 4.864, -10.023], [3.305, 1.883, -8.174], [0.08, 1.898, -8.159], [-1.714, 4.682, -8.146], [1.546, 4.717, -8.162], [1.702, 2.844, -7.545], [6.41, 0.034, -7.553], [-1.565, 2.822, -7.459], [3.135, 0.03, -7.477], [-0.02, 0.018, -5.559], [4.877, 2.813, -5.509], [-0.022, 5.621, -5.522], [1.642, 2.823, -5.562], [1.61, 4.688, -4.913], [3.245, 1.885, -4.901], [-1.652, 4.693, -4.904], [0.032, 1.879, -4.91], [1.619, 4.675, -2.929], [3.239, 1.87, -2.929], [-1.619, 4.675, -2.929], [0.0, 1.87, -2.929], [0.0, 0.0, -2.296], [4.858, 2.805, -2.296], [0.0, 5.61, -2.296], [1.619, 2.805, -2.296], [0.0, 0.0, -0.316], [4.858, 2.805, -0.316], [0.0, 5.61, -0.316], [1.619, 2.805, -0.316], [1.619, 4.675, 0.316], [3.239, 1.87, 0.316], [-1.619, 4.675, 0.316], [0.0, 1.87, 0.316], [1.619, 4.675, 2.296], [3.239, 1.87, 2.296], [-1.619, 4.675, 2.296], [0.0, 1.87, 2.296], [0.0, 0.0, 2.929], [4.858, 2.805, 2.929], [0.0, 5.61, 2.929], [1.619, 2.805, 2.929], [0.036, 0.06, 4.903], [4.885, 2.896, 4.979], [0.071, 5.633, 4.958], [1.62, 2.792, 4.869], [1.716, 4.68, 5.687], [3.271, 1.918, 5.274], [-1.596, 4.782, 5.648], [0.011, 1.905, 5.594], [-1.349, 3.145, 8.348], [1.613, 3.348, 7.746], [-1.731, 4.976, 7.654], [0.034, 1.961, 7.609], [3.221, 2.484, 8.596], [2.848, 5.596, 7.962], [2.753, 0.578, 8.561], [1.108, 5.061, 8.822], [2.964, 4.889, 10.71], [2.441, 0.76, 10.6], [-0.741, 2.992, 10.294], [3.538, 2.8, 10.874], [0.684, 4.725, 10.958], [0.389, 1.239, 11.288], [1.609, 2.99, 12.061], [4.618, 1.111, 12.061], [-0.871, 3.064, 13.185], [0.476, 0.847, 13.529], [0.36, 4.985, 13.608], [3.556, 2.988, 13.835], [1.348, 2.892, 14.16], [4.854, 1.199, 14.246], [-1.779, 4.784, 14.564], [-0.573, 2.778, 15.286], [2.403, 4.782, 15.083], [2.639, 1.179, 15.088], [-0.325, 4.793, 16.186], [0.773, 0.439, 16.249], [4.743, 1.056, 16.497], [1.468, 2.949, 16.721], [-2.49, 3.533, 16.28], [-0.694, 2.974, 17.464], [2.656, 4.885, 17.495], [2.612, 0.985, 17.44], [0.529, 4.726, 18.277], [0.498, 1.233, 18.304], [3.233, 2.987, 18.359], [-0.528, 3.024, 19.592], [2.59, 4.894, 19.658], [2.538, 0.956, 19.601], [0.303, 4.756, 20.744], [0.568, 1.033, 20.747], [3.879, 2.712, 20.49]]}}], "notes_on_the_results": {"notes": ["in cell 1 one or more of the contact's atoms have at least four O neighbours, as in their oxide, which the mixed layer's thickness can miss; the barrier is that of this reacted interface", "in cell 1 the two interfaces together hold much more O than the semiconductor's formula gives, as the search could add and remove atoms; a real contact with less O to draw on could have another barrier", "at electron barriers under 0.37 eV the Fermi level is inside r²SCAN's own conduction band, whose electrons may hold the barrier up", "in its cell the two crystals have mixed, so the interface isn't abrupt: the barrier there is that of the mixed layer found, and not of the contact's own crystal and face, and the interface energy includes the heat of that reaction, as far as this thin cell and short search let it go", "the search could add or remove atoms at the chemical potentials given, as if from a reservoir, and the interface energy includes what that gained; had the two crystals been their only source, with pure elements left over, the same cells would give −2.02 J/m², or less if those elements reacted in turn"]}, "run_times": ["structure search with the learned potential PET-MAD (110 atoms): 594 s on 16 vCPUs (Intel Xeon).", "r²SCAN relaxation in our DFT code (110 atoms): 100 s on 16 vCPUs (Intel Xeon).", "r²SCAN single point in our DFT code (110 atoms): 404 s on 16 vCPUs (Intel Xeon)."]}